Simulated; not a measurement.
{"formula": "C8H20Cl4O6Tc", "space_group": "Fdd2", "property": "magnetic ground state among collinear orders", "method": {"name": "r²SCAN+rVV10", "program": "dft", "known_error": "On insulators without a U in our tests, it told rightly whether a magnet has a net moment or is an antiferromagnet in 124 of 135, missed measured ordered moments by 0.4 μB on average, and gave an order to 9 of 22 that really have none. Its competing phases and elements may have used any of our builds. Put on one zero, their energies agreed within 0.13 meV per atom in nine of ten, but about one magnetic run in fifty ended in another state."}, "notes": ["The moments are spins alone, and a site's is that within a sphere whose radius is about 0.4 of its atom's shortest bond.", "A label such as Cl1 counts that element's sites, in the structure's order.", "Without a U, the gap in r²SCAN+rVV10 of a compound with moments on an open d shell can be several times too narrow."], "caution": "Some of these results are doubtful; see the notes after them.", "values": {"magnetic_order": "ferromagnetic", "kind_of_order_is_decided_in_this_method": false, "net_moment_μB_per_formula_unit": 3.0, "magnetisation_T": 0.088, "site_moments_μB": {"Tc": 1.76, "Cl1": 0.07, "Cl2": 0.07}, "list_of_orders": [{"order": "spins opposed in all of the Tc–Tc pairs at 6.81 Å and 1/4 at 8.02 Å", "energy_meV_per_magnetic_atom": -0.6}, {"order": "spins opposed in all of the Tc–Tc pairs at 6.81 Å and 3/4 at 8.02 Å", "energy_meV_per_magnetic_atom": -0.5}, {"order": "spins opposed in none of the Tc–Tc pairs at 6.81 Å and half at 8.02 Å", "energy_meV_per_magnetic_atom": -0.1}, {"order": "parallel spins", "energy_meV_per_magnetic_atom": 0}]}, "structure": {"cell": {"a": 18.213, "b": 25.513, "c": 6.806}, "sites": [["Tc", "8a", 0, 0, -0.0028], ["H", "16b", 0.0001, 0.1567, 0.732], ["H", "16b", 0.0109, 0.2585, 0.358], ["H", "16b", 0.0375, 0.4253, 0.7583], ["H", "16b", 0.0524, 0.3155, 0.6734], ["H", "16b", 0.0429, 0.0788, 0.544], ["H", "16b", 0.0454, 0.1783, 0.1768], ["H", "16b", 0.0528, 0.2776, 1.0044], ["H", "16b", 0.098, 0.1534, 0.7418], ["H", "16b", 0.0995, 0.1203, 0.3957], ["H", "16b", 0.108, 0.4649, 0.7425], ["C", "16b", -0.0009, 0.2205, 0.4234], ["C", "16b", 0.0045, 0.3215, 0.767], ["C", "16b", 0.0494, 0.1182, 0.4848], ["C", "16b", 0.0508, 0.1587, 0.6455], ["O", "16b", 0.0124, 0.3718, 0.859], ["O", "16b", 0.0537, 0.4616, 0.7234], ["O", "16b", 0.0575, 0.2102, 0.5602], ["Cl", "16b", 0.0683, 0.4547, 0.2672], ["Cl", "16b", 0.0907, 0.0647, 0.0249]], "relaxed_in": "r²SCAN+rVV10", "starting_structure": "a measured one from the Crystallography Open Database"}, "ground_state": {"method": "r²SCAN+rVV10", "program": "dft", "energy_above_hull_meV_per_atom": 137}, "notes_on_the_results": {"notes": ["By their coarse meshes of k-points, the list's energies can be several meV off.", "The lowest orders that were compared lie within 1 meV per magnetic atom of each other, so in this method the crystal would order only below about 10 K, if at all, unless other pairs of spins couple more strongly.", "Its volume ends 5% smaller than in the measured structure from which it began. The calculation leaves out thermal and zero-point expansion.", "The magnetic order is undecided, since the lowest states are too close to rank with confidence. One of them has opposed spins and no net moment, and the values are for another.", "No state is clearly lower than this one, of those found from six collinear starts. The list's distances and energies, per Tc, are from rougher runs with fewer k-points, on the structure relaxed from parallel spins. With the full k-points, and relaxed only where that promised a gain, the best other state lies 0.6 meV per Tc lower. That is so slight that parallel spins are shown by convention. The gap depends on the order: in r²SCAN+rVV10 and on the same k-points, another state, with opposed spins and no net moment, has a gap that is 0.07 eV wider. The list leaves out further states, from +0.1 up."]}}